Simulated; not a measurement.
{"formula": "Ba2NiTeO6", "space_group": "Fm-3m", "property": "band gap and magnetic moments under pressure", "method": {"name": "r²SCAN+U (U = 2.4 eV on Ni), from cells of slightly less and more volume with the shape and atoms relaxed, at 0 K", "program": "dft", "known_error": "In our tests of r²SCAN on nine mostly stiff crystals without moments, the gap's dE/d ln V was on average 1.0 eV from the measured one and its dE/dP 7 meV per GPa, though a soft crystal's error per GPa can be many times that, and those tests say nothing of a magnet's slopes."}, "notes": ["The slopes leave out spin–orbit coupling, which can change them.", "The remaining notes are on the crystal's structure and ground state.", "In our tests on oxides of divalent Mn or Ni, the gap in r²SCAN with a U was mostly too narrow, by up to 1.8 eV.", "r²SCAN+U can choose the wrong magnetic order, or give one to a crystal that really has none."], "structure": {"cell": {"a": 8.119}, "sites": [["Ba", "8c", 0.25, 0.25, 0.25], ["Ni", "4a", 0, 0, 0], ["Te", "4b", 0.5, 0.5, 0.5], ["O", "24e", 0.2611, 0, 0]], "relaxed_in": "r²SCAN+U (U = 2.4 eV on Ni)", "starting_structure": "a calculated one from the Alexandria database"}, "values": {"gap_slope_with_pressure_meV_per_GPa": 59.4, "gap_slope_with_log_volume_eV": -7.98, "least_direct_gap_slope_with_log_volume_eV": -7.98, "log_moment_slope_with_log_volume": 0.01, "hydrostatic_bulk_modulus_GPa": 134}, "measured": ["Measured on Ba2NiTeO6 (12-layer polytype, R-3m): bulk modulus 102 GPa (powder, synchrotron XRD in diamond anvil cell)."], "ground_state": {"method": "r²SCAN+U", "program": "dft", "energy_above_hull_meV_per_atom": 6, "band_gap_eV": 2.27, "band_gap_with_spin_orbit_eV": 2.27, "magnetic_order": "antiferromagnetic"}, "notes_on_the_results": {"notes": ["With 2% less and more volume (steps of 0.02 in ln V), and the shape and atoms relaxed, in the same magnetic order, the pressure changes by +2.82 and −2.56 GPa, which is a bulk modulus of 134 GPa.", "The r²SCAN+U gap changes by +162 meV when squeezed and by −157 meV when stretched, so dE/d ln V is −7.98 eV and dE/dP is 59.4 meV per GPa.", "The gap stays direct, so the least direct gap has nearly the same slope.", "The integral of the spin density's size, which is 0.20 μB per atom, changes by −0.03% when squeezed and by +0.02% when stretched, so d ln m/d ln V is 0.01.", "The remaining notes are on the crystal's structure and ground state.", "The crystal lies 6 meV per atom above another structure of this formula, a measured one (COD 1537536) in space group R-3m."]}, "run_times": {"this_property": ["r²SCAN+U relaxation in a fixed cell, 5 runs (20 atoms, 150 k-points, spin-polarised): from 11 s (1 step) to 18 s (3 steps) on 16 vCPUs (AMD EPYC), summing to 75 s.", "r²SCAN+U single point with band energies, 3 runs (20 atoms, 150 k-points, spin-polarised): from 12 s to 13 s (both of those: bands at 15 k-points) on 16 vCPUs (AMD EPYC), summing to 38 s.", "Together these used 30 vCPU-minutes."]}}